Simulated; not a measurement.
{"title": "Dissociative adsorption, on bare wurtzite ZnO(10-10): Hf(NEtMe)₄ dissociates at its bond to NEtMe", "sort": "dissociative adsorption", "process": "Steps of this sort occur in chemical vapour and atomic layer deposition. These molecules and this surface are one of many combinations that were calculated for comparison, and need not be a working process.", "equation": "Hf(NEtMe)₄ → Hf(NEtMe)₃* + NEtMe*", "notation": "A star marks what is bound to the surface. NEtMe is ethylmethylamido.", "surface": "bare wurtzite ZnO(10-10)", "molecules": ["Hf(NEtMe)₄, tetrakis(ethylmethylamido)hafnium (TEMAH)"], "series": [{"series": "on several surfaces: Hf(NEtMe)₄ dissociates at its bond to NEtMe", "what_changes": "the surface", "here": "bare wurtzite ZnO(10-10)"}, {"series": "on bare wurtzite ZnO(10-10): HfL₄ dissociates at its bond to L", "what_changes": "the ligand L", "here": "NEtMe"}], "method": {"slab": "The slab was cut from the bulk crystal, with 4 bilayers, of which the lowest 2 are held. Its back is bare and relaxed. The cell has r²SCAN+rVV10's own lattice constants. For this record DFT relaxed all but the 64 held atoms of the slab's 128 (Zn₆₄O₆₄), in a periodic cell of 12.90 by 10.39 Å at 90° (1.34 nm²) that is 32.5 Å high.", "dft": "Plane-wave PAW DFT in our DFT code, with a cutoff of 540 eV (around which the plane waves fade out), the Γ point alone, Gaussian smearing of 0.01 eV and a dipole correction. Each gas is one molecule in a box, at the same cutoff. Structures were converged on r²SCAN+rVV10's own forces, to 0.03 eV/Å unless a doubt says otherwise, by our optimiser, in which a learned potential only chooses the next point. Each energy is then a single point with a search for lower electronic states, magnetic ones included. The values in HSE06-D3(BJ), rev-vdW-DF2 and RPBE are such single points on r²SCAN+rVV10's structures, and not those methods' own minima or saddles. RPBE has no dispersion term, so can put a state that dispersion binds, as it does a large adsorbed molecule, far too high.", "search": "Paths were searched with the potential PET-MAD (PET-MAD-S 1.6, learned from r²SCAN without spin), with D3(BJ) added. From 8 choices of reacting atoms it relaxed 224 poses with the bonds half made, tried to climb from 41 of them to saddles, and drove the bonds from 52 other starts, and found 21 paths, repeats included. The choices were of these sorts: with the molecule's Hf brought to an O atom bonded to three Zn, and its N to a Zn atom bonded to three O, across the bond between those; with the molecule's Hf brought to an O atom bonded to three Zn, and its N to a Zn atom bonded to three O; with the molecule's Hf brought to an O atom bonded to four Zn, and its N to a Zn atom bonded to three O, across the bond between those. A second learned potential made 186 further searches for saddles and relaxed 200 poses of the adsorbed gas. 6 of the lowest paths were then tried in DFT. The record gives one that runs downhill from the gas if there is one, and otherwise the lowest, preferring those without side reactions. Each saddle has a negative curvature in DFT, and was followed down on both sides. A lower path, or another reaction altogether, may exist. Any barrier between the gas and the path's start wasn't searched for in DFT.", "zero_point_terms": "They are harmonic, from the vibrations of 18 atoms at and around the reacting bonds, with all the others held. Each is for r²SCAN+rVV10's own states, and needn't suit a method whose value is between others. None is given for a value whose free molecule isn't wholly among those atoms.", "warnings": "The optimiser's points go through the program's interface for dynamics, which can warn of a trajectory's energy whenever the search jumps to an unrelated structure. A real change of electronic state at a given structure shows against its single point, and is then listed as a doubt."}, "known_errors": ["This sort of step missed our check against measurements. Against 2 measured activation energies of water's and methanol's sticking on Si(001), with zero-point terms added, r²SCAN+rVV10 was off by 0.45 eV on average (123% of their mean size), and too low in each. On the same structures the error was 0.27 eV (74%) in HSE06-D3(BJ), 0.33 eV (92%) in rev-vdW-DF2, 0.15 eV (40%) in RPBE. An apparent activation energy of sticking is only a rough measure of the saddle's energy from the gas. No precursor was checked.", "In 97 random steps of this kind, searched with one potential, a second search with twice the tries found a path more than 0.1 eV lower, or one with no barrier, in 16, where barriers averaged 0.9 eV. Three slower ones hadn't ended, and neither search can find a mechanism that wasn't among its routes.", "On our structures, mostly of non-metals, VASP's single points repeated 133 of r²SCAN+rVV10's barriers to 0.008 eV on average (1% of their mean size), and 159 reaction energies to 0.012 eV (1%). A finer k-mesh moved such values by under 0.01 eV on average (under 1%), and by 0.17 eV at most.", "Energies are electronic ones, extrapolated to no smearing, with no zero-point, thermal or entropy terms and no spin–orbit coupling. They hold for this slab and coverage, and the slab's size wasn't varied for this case."], "doubts": ["Some of these results are doubtful; see the notes after them."], "reacting_bonds": {"site_and_mechanism": "with the molecule's Hf brought to an O atom bonded to three Zn, and its N to a Zn atom bonded to three O, across the bond between those", "bonds_to_form": ["Hf129–O128", "N132–Zn120"], "bonds_to_break": ["Hf129–N132"], "bonds_free_to_break_or_stay": ["O128–Zn120"]}, "outcome": "Two saddles were found on the path.", "values": [{"quantity": "barrier, for a later part of the step"}, {"quantity": "saddle's energy from the gas, for a later part of the step"}, {"quantity": "reverse barrier, for a part of the step, with further reactions"}, {"quantity": "adsorption energy", "definition": "The energy of the adsorbed complex less that of the reactants apart. It's negative where the gas binds, before it reacts. Only places near the reacting sites were searched.", "eV": {"r²SCAN+rVV10": -3.93, "HSE06-D3(BJ)": -3.97, "rev-vdW-DF2": -3.29, "RPBE": -0.4}, "agreement": "The slab's 3 methods with dispersion agree on the sign, and span 0.68 eV, or 17% of r²SCAN+rVV10's value. RPBE, without dispersion, has the same sign as r²SCAN+rVV10."}, {"quantity": "reaction energy", "definition": "The energy of the path's end less that of the reactants apart. It's negative where the step releases energy. The product is the minimum in which this path ends, and may not be the lowest.", "eV": {"r²SCAN+rVV10": -3.52, "HSE06-D3(BJ)": -3.45, "rev-vdW-DF2": -2.8, "RPBE": 0.65}, "agreement": "The slab's 3 methods with dispersion agree on the sign, and span 0.72 eV, or 20% of r²SCAN+rVV10's value. RPBE, without dispersion, has the opposite sign to r²SCAN+rVV10."}, {"quantity": "reaction energy to the lowest product found", "definition": "The same equation's energy, to the lowest product of a separate search over sites and conformers, which a learned potential proposed and DFT relaxed. No path to that product was calculated. This case's series take this value. Its route or site, before it relaxed: with the molecule's Hf brought to an O atom bonded to three Zn, and its N to a Zn atom bonded to three O. In it Zn114 is bonded to O108, O106, N144 and O122; O128 is bonded to Zn104, Zn98, Zn120 and Hf129; Hf129 is bonded to O122, N132, O128, N156 and N168; N144 is bonded to C145, C143, Zn116 and Zn114.", "eV": {"r²SCAN+rVV10": -4.38, "HSE06-D3(BJ)": -4.34, "rev-vdW-DF2": -3.81, "RPBE": -0.91}, "agreement": "The slab's 3 methods with dispersion agree on the sign, and span 0.57 eV, or 13% of r²SCAN+rVV10's value. RPBE, without dispersion, has the same sign as r²SCAN+rVV10."}], "notes": ["In the potential, 1 of the 21 paths that were found reached the product with no saddle.", "No rate is given, since the barrier or the vibrations that were calculated don't support one."], "states": {"about": "All of these are r²SCAN+rVV10's, unless a key names another method. An atom's number is its place in the cell, and a bonded neighbour is any atom within about 1.3 times the sum of the covalent radii, which at a saddle can be a mere contact. Energies count from the surface before the step, with any arriving gas far away. An imaginary wavenumber is from DFT's curvature along a direction that the optimiser's model gave, so its size is a lower limit. A slab's gap and edges are those of the whole thin slab at its k-points, surface states and underside included, so they aren't the material's own. Where a molecule has no bound empty level, its LUMO is a state of its box. The dipole is the whole cell's, and is positive where its positive end is on top.", "in_order": [{"state": "the surface before the step", "is": "a minimum", "lengths_Å": {"O128–Zn120": 1.84}, "bonded_neighbours_Å": {"Zn120": "O128 1.84, O106 1.91, O112 1.91", "O128": "Zn120 1.84, Zn98 1.91, Zn104 1.91"}, "bader_charges_e": {"Zn120": 1.25, "O128": -1.25}, "gap_eV": {"r²SCAN+rVV10": 1.26, "HSE06-D3(BJ)": 2.55}, "band_edges_from_the_vacuum_eV": {"r²SCAN+rVV10": {"highest_filled": -5.89, "lowest_empty": -4.63}, "HSE06-D3(BJ)": {"highest_filled": -6.7, "lowest_empty": -4.15}}, "dipole_e_Å": -0.01}, {"state": "the arriving gas", "is": "a molecule of HfC₁₂H₃₂N₄", "lengths_Å": {"Hf129–N132": 2.04}, "bonded_neighbours_Å": {"Hf129": "N144 2.03, N132 2.04, N168 2.05, N156 2.05", "N132": "C133 1.45, C131 1.45, Hf129 2.04"}, "bader_charges_e": {"Hf129": 2.41, "N132": -1.27}, "homo_lumo_gap_eV": {"r²SCAN+rVV10": 4.32, "HSE06-D3(BJ)": 4.78}}, {"state": "the adsorbed complex", "is": "a minimum off the path, the lowest that was found with the gas whole, which may lie at another site", "energy_eV": -3.93, "lengths_Å": {"Hf129–N132": 2.04, "Hf129–O128": 2.07, "N156–Zn120": 1.98}, "bonded_neighbours_Å": {"Zn120": "O106 1.93, O112 1.96, O128 2.10, N156 1.98", "O128": "Zn104 2.00, Zn98 2.02, Zn120 2.10, Hf129 2.07", "Hf129": "N144 2.02, N132 2.04, N168 2.30, N156 2.37, O128 2.07", "N132": "C133 1.45, C131 1.46, Hf129 2.04", "N156": "C157 1.48, C155 1.48, Zn120 1.98, Hf129 2.37"}, "bader_charges_e": {"Zn120": 1.25, "O128": -1.33, "Hf129": 2.5, "N132": -1.25, "N156": -1.22, "sum over the atoms from the gas": 0.21}, "gap_eV": {"r²SCAN+rVV10": 1.08, "HSE06-D3(BJ)": 2.08}, "dipole_e_Å": 0.74, "other_bonds_since_the_reactants": "Zn119–N168 and Zn120–N156 formed"}, {"state": "the path's start", "is": "a minimum", "energy_eV": -3.62, "lengths_Å": {"Hf129–O128": 2.25, "N132–Zn120": 3.13, "Hf129–N132": 2.46, "O128–Zn120": 1.93}, "other_bonds_since_the_reactants": "Zn117–N168, Zn118–N132, Zn119–N156 and O126–Hf129 formed"}, {"state": "saddle 1", "is": "a saddle", "energy_eV": -3.35, "lengths_Å": {"Hf129–O128": 2.26, "N132–Zn120": 2.52, "Hf129–N132": 2.31, "O128–Zn120": 1.95}, "angles_deg": {"N132–Hf129–O128": 76, "Zn120–O128–Hf129": 113, "Hf129–N132–Zn120": 94, "O128–Zn120–N132": 76}, "imaginary_wavenumber_per_cm": 83, "bonded_neighbours_Å": {"Zn120": "O112 1.91, O106 1.93, O128 1.95", "O128": "Zn120 1.95, Zn104 2.00, Zn98 2.07, Hf129 2.26", "Hf129": "N144 2.07, N156 2.28, N132 2.31, N168 2.34, O126 2.21, O128 2.26", "N132": "C131 1.47, C133 1.48, Hf129 2.31"}, "bader_charges_e": {"Zn120": 1.28, "O128": -1.3, "Hf129": 2.56, "N132": -1.2, "sum over the atoms from the gas": 0.22}, "gap_eV": {"r²SCAN+rVV10": 1.0, "HSE06-D3(BJ)": 1.94}, "dipole_e_Å": 0.79, "other_bonds_since_the_reactants": "Zn117–N168, Zn119–N156 and O126–Hf129 formed"}, {"state": "intermediate 1", "is": "a minimum", "energy_eV": -3.84, "lengths_Å": {"Hf129–O128": 2.16, "N132–Zn120": 2.0, "Hf129–N132": 2.38, "O128–Zn120": 2.09}, "bonded_neighbours_Å": {"Zn120": "O112 1.95, O106 1.96, O128 2.09, N132 2.00", "O128": "Zn104 1.97, Zn98 2.01, Zn120 2.09, Hf129 2.16", "Hf129": "N144 2.06, N156 2.26, N132 2.38, N168 2.46, O128 2.16, O126 2.22, C145 2.85", "N132": "C131 1.47, C133 1.48, Zn120 2.00, Hf129 2.38"}, "bader_charges_e": {"Zn120": 1.25, "O128": -1.31, "Hf129": 2.56, "N132": -1.19, "sum over the atoms from the gas": 0.27}, "gap_eV": {"r²SCAN+rVV10": 1.04, "HSE06-D3(BJ)": 2.0}, "dipole_e_Å": 0.8, "other_bonds_since_the_reactants": "Zn117–N168, Zn119–N156 and O126–Hf129 formed, and Hf129–N168 lengthened by over a fifth"}, {"state": "saddle 2", "is": "a saddle", "energy_eV": -3.45, "lengths_Å": {"Hf129–O128": 2.16, "N132–Zn120": 1.92, "Hf129–N132": 3.3, "O128–Zn120": 2.11}, "angles_deg": {"N132–Hf129–O128": 61, "Zn120–O128–Hf129": 112, "Hf129–N132–Zn120": 81, "O128–Zn120–N132": 95}, "imaginary_wavenumber_per_cm": 26, "bonded_neighbours_Å": {"Zn120": "N132 1.92, O112 1.98, O106 1.99, O128 2.11", "O128": "Zn104 1.96, Zn98 2.05, Zn120 2.11, Hf129 2.16", "Hf129": "N144 2.03, N156 2.27, N168 2.29, O126 2.13, O128 2.16", "N132": "C131 1.45, C133 1.46, Zn120 1.92"}, "bader_charges_e": {"Zn120": 1.23, "O128": -1.31, "Hf129": 2.56, "N132": -1.16, "sum over the atoms from the gas": 0.29}, "gap_eV": {"r²SCAN+rVV10": 0.39, "HSE06-D3(BJ)": 1.34}, "dipole_e_Å": 0.71, "other_bonds_since_the_reactants": "Zn117–N168, Zn119–N156 and O126–Hf129 formed"}, {"state": "the path's end", "is": "a minimum", "energy_eV": -3.52, "lengths_Å": {"Hf129–O128": 2.15, "N132–Zn120": 1.91, "Hf129–N132": 4.01, "O128–Zn120": 2.1}, "bonded_neighbours_Å": {"Zn120": "N132 1.91, O112 2.00, O106 2.02, O128 2.10", "O128": "Zn104 1.98, Zn98 2.08, Zn120 2.10, Hf129 2.15", "Hf129": "N144 2.01, N156 2.25, N168 2.26, O128 2.15, O126 2.15", "N132": "C131 1.45, C133 1.45, Zn120 1.91"}, "bader_charges_e": {"Zn120": 1.23, "O128": -1.31, "Hf129": 2.56, "N132": -1.14, "sum over the atoms from the gas": 0.32}, "gap_eV": {"r²SCAN+rVV10": 0.09, "HSE06-D3(BJ)": 0.98}, "dipole_e_Å": 0.67, "other_bonds_since_the_reactants": "Zn117–N168, Zn119–N156 and O126–Hf129 formed"}]}, "structures": {"about": "Positions in Å of the reacting groups and the atoms that hold them, with the vacuum along +z. The slab is periodic in its plane, so two bonded atoms may be printed a cell apart. The minima and saddles are r²SCAN+rVV10's.", "the path's start": "Zn98 12.82 10.38 14.49; Zn104 9.62 10.44 14.15; O106 12.87 7.15 14.40; O112 9.71 7.12 14.28; Zn117 8.07 12.98 15.33; Zn118 8.24 7.87 15.35; Zn119 11.26 12.95 15.45; Zn120 11.25 7.96 14.97; O126 8.18 9.92 15.41; O128 10.99 9.80 15.50; Hf129 9.51 10.41 17.07; C130 6.63 7.51 17.80; C131 8.11 7.24 18.06; N132 9.05 8.00 17.20; C133 10.35 7.36 17.46; H134 6.42 8.57 17.59; H135 6.28 6.92 16.94; H136 6.03 7.21 18.65; H137 8.28 6.17 17.90; H138 8.35 7.43 19.11; H139 11.19 7.99 17.14; H140 10.51 7.23 18.54; H141 10.45 6.37 16.99; C142 11.25 9.15 20.64; C143 10.58 10.44 20.16; N144 9.57 10.24 19.13; C145 8.32 9.85 19.77; H146 11.85 8.72 19.83; H147 10.52 8.41 20.95; H148 11.91 9.35 21.48; H149 10.12 10.94 21.02; H150 11.35 11.12 19.81; H151 8.43 8.98 20.42; H152 7.56 9.60 19.03; H153 7.92 10.67 20.39; C154 13.78 12.21 17.48; C155 12.56 11.28 17.48; N156 11.25 11.94 17.26; C157 11.12 13.03 18.28; H158 13.55 13.18 17.02; H159 14.61 11.71 16.96; H160 14.14 12.45 18.48; H161 12.70 10.51 16.72; H162 12.56 10.74 18.43; H163 10.29 12.85 18.95; H164 10.99 14.01 17.81; H165 12.02 13.09 18.90; C166 7.90 13.27 19.50; C167 8.02 13.38 17.99; N168 7.97 12.11 17.20; C169 6.62 11.56 17.41; H170 8.05 14.27 19.93; H171 8.64 12.60 19.93; H172 6.91 12.94 19.82; H173 8.92 13.92 17.72; H174 7.20 14.01 17.63; H175 5.85 12.28 17.06; H176 6.41 11.38 18.46; H177 6.45 10.63 16.87", "saddle 1": "Zn98 12.83 10.39 14.47; Zn104 9.63 10.45 14.15; O106 12.80 7.18 14.43; O112 9.69 7.08 14.25; Zn117 8.08 12.98 15.33; Zn118 8.26 7.91 15.23; Zn119 11.28 12.95 15.47; Zn120 11.16 7.96 15.08; O126 8.22 9.86 15.47; O128 11.06 9.88 15.43; Hf129 9.63 10.42 17.09; C130 7.43 7.16 17.62; C131 8.91 7.20 17.97; N132 9.73 8.11 17.15; C133 11.11 7.81 17.60; H134 6.99 8.15 17.45; H135 7.25 6.51 16.75; H136 6.86 6.70 18.43; H137 9.30 6.18 17.85; H138 9.05 7.45 19.03; H139 11.85 8.52 17.22; H140 11.18 7.85 18.70; H141 11.42 6.79 17.31; C142 10.71 9.34 21.22; C143 10.49 10.50 20.25; N144 9.58 10.25 19.15; C145 8.27 9.85 19.62; H146 11.07 8.45 20.70; H147 9.80 9.08 21.76; H148 11.45 9.62 21.96; H149 10.13 11.36 20.84; H150 11.46 10.80 19.85; H151 8.27 8.92 20.20; H152 7.58 9.68 18.79; H153 7.81 10.63 20.25; C154 13.83 12.33 17.51; C155 12.66 11.33 17.47; N156 11.32 11.94 17.30; C157 11.17 12.98 18.36; H158 13.59 13.26 16.98; H159 14.72 11.86 17.07; H160 14.10 12.64 18.52; H161 12.85 10.61 16.69; H162 12.69 10.76 18.41; H163 10.22 12.87 18.88; H164 11.24 13.99 17.95; H165 11.95 12.87 19.12; C166 7.91 13.30 19.48; C167 8.05 13.38 17.96; N168 8.00 12.10 17.19; C169 6.63 11.58 17.38; H170 8.10 14.29 19.90; H171 8.62 12.60 19.92; H172 6.91 13.00 19.78; H173 8.97 13.91 17.69; H174 7.24 14.03 17.59; H175 5.87 12.29 17.00; H176 6.39 11.44 18.44; H177 6.46 10.63 16.88", "saddle 2": "Zn98 12.82 10.36 14.51; Zn104 9.73 10.40 14.12; O106 12.79 7.19 14.41; O112 9.70 7.18 14.32; Zn117 8.09 13.04 15.26; Zn118 8.14 7.92 15.11; Zn119 11.32 13.00 15.46; Zn120 11.21 7.80 15.44; O126 8.28 9.82 15.53; O128 11.07 9.90 15.46; Hf129 9.66 10.60 16.95; C130 8.71 6.73 17.49; C131 10.18 6.56 17.86; N132 11.03 7.62 17.34; C133 12.36 7.48 17.91; H134 8.44 7.79 17.52; H135 8.48 6.24 16.53; H136 8.05 6.23 18.20; H137 10.52 5.57 17.53; H138 10.26 6.56 18.96; H139 13.02 8.29 17.55; H140 12.35 7.54 19.01; H141 12.85 6.52 17.66; C142 10.34 8.78 20.86; C143 10.42 9.87 19.80; N144 9.33 9.92 18.83; C145 8.04 9.59 19.39; H146 10.23 7.79 20.42; H147 9.52 8.94 21.56; H148 11.27 8.79 21.44; H149 10.50 10.83 20.33; H150 11.35 9.73 19.25; H151 8.04 8.59 19.84; H152 7.27 9.58 18.62; H153 7.72 10.30 20.17; C154 13.91 12.25 17.49; C155 12.66 11.36 17.53; N156 11.36 12.06 17.32; C157 11.33 13.10 18.37; H158 13.72 13.19 16.96; H159 14.73 11.69 17.01; H160 14.26 12.55 18.48; H161 12.76 10.56 16.81; H162 12.64 10.88 18.52; H163 10.43 13.69 18.32; H164 12.16 13.80 18.26; H165 11.41 12.65 19.37; C166 8.23 13.26 19.45; C167 8.13 13.46 17.94; N168 8.06 12.22 17.13; C169 6.70 11.69 17.36; H170 8.47 14.20 19.94; H171 9.00 12.53 19.70; H172 7.29 12.90 19.88; H173 8.95 14.08 17.57; H174 7.23 14.06 17.72; H175 5.94 12.39 16.99; H176 6.49 11.56 18.43; H177 6.53 10.73 16.87", "the path's end": "Zn98 12.81 10.34 14.52; Zn104 9.73 10.34 14.09; O106 12.80 7.22 14.41; O112 9.72 7.23 14.35; Zn117 8.05 13.08 15.26; Zn118 8.14 7.93 15.14; Zn119 11.36 13.03 15.44; Zn120 11.23 7.78 15.54; O126 8.24 9.85 15.48; O128 11.05 9.87 15.50; Hf129 9.63 10.80 16.82; C130 8.78 6.70 17.47; C131 10.21 6.19 17.72; N132 11.22 7.16 17.35; C133 12.53 6.69 17.77; H134 8.80 7.79 17.44; H135 8.36 6.23 16.56; H136 8.09 6.42 18.27; H137 10.35 5.23 17.20; H138 10.32 5.96 18.80; H139 13.29 7.44 17.56; H140 12.55 6.52 18.87; H141 12.85 5.74 17.30; C142 10.53 8.47 20.42; C143 10.64 9.62 19.43; N144 9.46 9.85 18.58; C145 8.19 9.58 19.23; H146 10.26 7.54 19.92; H147 9.81 8.67 21.21; H148 11.50 8.33 20.90; H149 10.88 10.53 19.99; H150 11.48 9.39 18.77; H151 8.16 8.57 19.65; H152 7.37 9.65 18.52; H153 7.98 10.29 20.05; C154 13.92 12.37 17.48; C155 12.69 11.46 17.53; N156 11.38 12.13 17.30; C157 11.28 13.15 18.36; H158 13.71 13.31 16.96; H159 14.75 11.83 17.00; H160 14.26 12.67 18.47; H161 12.81 10.64 16.82; H162 12.66 10.99 18.52; H163 10.36 13.71 18.29; H164 12.09 13.89 18.29; H165 11.33 12.68 19.35; C166 8.13 13.32 19.47; C167 8.02 13.55 17.97; N168 7.98 12.30 17.16; C169 6.63 11.74 17.37; H170 8.34 14.27 19.98; H171 8.93 12.63 19.71; H172 7.20 12.93 19.89; H173 8.84 14.17 17.61; H174 7.12 14.13 17.75; H175 5.85 12.44 17.01; H176 6.42 11.58 18.43; H177 6.48 10.79 16.85"}, "notes_on_the_results": {"doubts": ["At the path's start Hf129–N132 lengthened by over a fifth already. No saddle was located for that, and one may lie higher.", "By intermediate 1, Zn117–N168 and O126–Hf129 formed, and Hf129–N168 lengthened by over a fifth too. The equation doesn't show that, and the energies include it.", "Another proposed path, which might be lower, came to nothing in DFT. The path has a hump, at which no saddle was found.", "In saddle 1 the molecule comes within 2.7 Å of its periodic image, so the values are those of a crowded layer."]}, "run_times": ["search for the step's paths with the learned potential PET-MAD and D3(BJ) (177 atoms): 27,633 s on 16 vCPUs (AMD EPYC).", "first guesses at the step's saddles with the learned potential PET-MAD and D3(BJ) (177 atoms): 1,393 s on 16 vCPUs (AMD EPYC).", "searches for saddles and their ends with a learned potential, and not DFT, 3 runs (177 atoms): 52 to 365 s each on one shared H100.", "turning groups about their bonds, with no energies: 4 s on 4 vCPUs (AMD EPYC).", "relaxations with a learned potential, and not DFT, 2 runs (177 atoms): 59 to 60 s each on one shared H100.", "checks of the proposed structures with the learned potential PET-MAD and D3(BJ), 2 runs (177 atoms): 31 to 588 s each on 8 vCPUs (AMD EPYC, Intel Xeon).", "r²SCAN+rVV10 relaxation in our DFT code, with the learned potential PET-MAD choosing the steps, 9 runs (128 to 177 atoms): 46 to 230 s each on 16 vCPUs (AMD EPYC).", "r²SCAN+rVV10 single point in our DFT code, with a search for lower electronic states, 14 runs (128 to 177 atoms): 110 to 325 s each on 16 vCPUs (AMD EPYC, Intel Xeon).", "r²SCAN+rVV10 relaxation of a molecule in our DFT code, with the learned potential PET-MAD choosing the steps (49 atoms): 60 s on 16 vCPUs (AMD EPYC).", "r²SCAN+rVV10 single point of a molecule in our DFT code, with a search for lower electronic states (49 atoms): 68 s on 16 vCPUs (AMD EPYC).", "r²SCAN+rVV10 search for saddles and their ends in our DFT code, with the learned potential PET-MAD choosing the steps (177 atoms): 3,757 s on 16 vCPUs (AMD EPYC).", "search for the lowest product with the learned potential PET-MAD and D3(BJ) (177 atoms): 801 s on 16 vCPUs (AMD EPYC).", "rev-vdW-DF2 single point in our DFT code, with a search for lower electronic states, 3 runs (128 to 177 atoms): 43 to 82 s each on 16 vCPUs (AMD EPYC).", "RPBE single point in our DFT code, with a search for lower electronic states, 3 runs (128 to 177 atoms): 33 to 143 s each on 16 vCPUs (AMD EPYC, Intel Xeon).", "HSE06-D3(BJ) single point in our DFT code, with a search for lower electronic states, 3 runs (128 to 177 atoms): 372 to 511 s each on 16 vCPUs (AMD EPYC, Intel Xeon).", "ωB97M-V single point in our DFT code, with a search for lower electronic states (177 atoms): 1,712 s on 16 vCPUs (AMD EPYC).", "rev-vdW-DF2 single point of a molecule in our DFT code, with a search for lower electronic states (49 atoms): 34 s on 16 vCPUs (AMD EPYC).", "RPBE single point of a molecule in our DFT code, with a search for lower electronic states (49 atoms): 22 s on 16 vCPUs (AMD EPYC).", "HSE06-D3(BJ) single point of a molecule in our DFT code, with a search for lower electronic states (49 atoms): 12 s on one H200.", "rev-vdW-DF2 single points on 4 structures in our DFT code, with a search for lower electronic states (177 atoms): 469 s on 16 vCPUs (AMD EPYC).", "RPBE single points on 4 structures in our DFT code, with a search for lower electronic states (177 atoms): 502 s on 16 vCPUs (AMD EPYC).", "HSE06-D3(BJ) single points on 4 structures in our DFT code, with a search for lower electronic states (177 atoms): 4,917 s on 16 vCPUs (Intel Xeon).", "r²SCAN+rVV10 force constants by finite differences in our DFT code, 7 runs (49 to 177 atoms): 308 to 4,717 s each on 16 vCPUs (AMD EPYC, Intel Xeon)."]}